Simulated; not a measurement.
{"formula": "Hf3Zn3N", "space_group": "Fd-3m", "property": "core-level shift in X-ray photoemission", "of": {"line": "Hf 4f", "reference": "hafnium, in space group 194"}, "method": {"name": "r²SCAN without spin–orbit coupling, with a core electron lifted to the Fermi level on one atom in a supercell of 28 atoms, and the valence electrons relaxed (ΔSCF). Our own script subtracts the reference crystal's result", "program": "VASP 6.6.1", "known_error": "In our tests on 43 lines of metals it missed the measured shifts by 0.3 eV on average, and Pd's and Pt's in intermetallics were about 0.6 too high."}, "notes": ["A positive shift is a higher binding energy than the reference's. The initial-state part is from the level's depth in the ground state, and the screening part is positive where the hole is screened less well than in the reference. Satellites, vibrations and surfaces are left out.", "The level's depth is from the crystal's own cell, and the screening part from two runs of the supercell with the same settings, with the hole and without. There the hole's atom is a species of its own, and the others may have softer PAW files.", "The reference was calculated at its measured structure."], "values": {"binding_energy_from_the_fermi_level_eV": 14.17, "binding_energy_shift_eV": -0.03, "initial_state_part_eV": -0.03, "screening_part_eV": 0.0, "counted_from": "the Fermi level", "reference_counted_from": "the Fermi level"}, "structure": {"origin_choice": 2, "cell": {"a": 11.942}, "sites": [["Hf", "48f", 0.4385, 0.125, 0.125], ["Zn", "16c", 0, 0, 0], ["Zn", "32e", 0.2066, 0.2066, 0.2066], ["N", "16d", 0.5, 0.5, 0.5]], "relaxed_in": "r²SCAN", "starting_structure": "a calculated one from the Materials Project"}, "ground_state": {"method": "r²SCAN", "program": "our DFT code", "energy_above_hull_meV_per_atom": 0, "magnetic_order": "none"}, "run_times": {"this_property": ["VASP, r²SCAN ground state with its core levels, 2 runs: 29 s (2 atoms, 5,733 k-points) and 7.2 min (28 atoms, 6×6×6 k-mesh) on 16 vCPUs (AMD EPYC).", "VASP, r²SCAN ΔSCF core-level binding energy from a ground state and a core-hole run, 2 runs: 8.0 min (36 atoms, 48 k-points) and 12 min (28 atoms, 4×4×4 k-mesh) on 16 vCPUs (AMD EPYC).", "Together these used 7.3 vCPU-hours.", "Its runs, timed or not, include those on its reference."]}}